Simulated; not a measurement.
{"material": "amorphous SiO₂/largely crystalline HfO₂ with an oxide layer of 75% Be and 25% Ge", "family": "dipole layers between amorphous silica and largely crystalline hafnia", "design": {"dopant": "Be", "codopant": "Ge", "share": 25}, "added_cations_1e14_per_cm2": {"Be": 5.44, "Ge": 1.81}, "method": "Learned potentials made this structure. NEP89 quenched the two films, and PET-MAD relaxed them, and then, with every mass set to 25 u, melted the middle of the stack at 5000 K, held it at 3200 K for 4.5 ps, cooled it to 1400 K in 9 ps and then to 100 K, and relaxed it. r²SCAN at 500 eV (PAW, Γ point, dipole correction) then relaxed it for up to 12 steps, towards 0.12 eV/Å. Atoms tagged 0 stayed where the potentials put them, and those tagged 2 moved as one body. The undoped stacks' and crystalline oxides' values were calculated beforehand in the DFT code, with the same PAW files. A threshold shift is the vacuum step of a blank, which is the same stack with a layer of HfO₂, less this stack's.", "check_against_measurements": "This method missed its check: for six elements, differences between mean shifts were 0.32 V off, where 0.25 was allowed and predicting no change gives 0.44. That supports a large change's direction, and not its size. The other quantities are unchecked. No measured shift was compared for Be. No measured shift was compared for Ge.", "limits": "There is no silicon channel, gate metal or fixed charge, and the layer was put at the interface by hand. The potentials have no explicit long-range electrostatics. PET-MAD's energies favour large dipoles more than r²SCAN's do, so it probably exaggerates differences between layers. The slab's free faces can set its gap. The melt's height is fixed by an assumed volume for each oxide, which the added thickness mostly repeats.", "note": "This is one small glass. Its step scatters from glass to glass by 0.6 to 1.2 V, depending on the layer, so only the mean of many is a prediction. A state's shares are as the DFT code divides it among the atoms, and another division would give other shares.", "zero_of_the_shifts": "The blank only adds HfO₂ to HfO₂, which should shift nothing, yet its vacuum step lies 0.26 ± 0.05 V from that of the stack with no layer, for an unknown cause. So the zero of these shifts is unsure by about that much, and those from the blank were mostly more negative than the measured ones.", "threshold_shift_of_all_cells_V": {"mean": 0.095, "standard_error": 0.079, "cells": 124, "mean_from_the_stack_with_no_layer": 0.355}, "r2SCAN": {"vacuum_step_hafnia_less_silica_eV": -2.155, "slab_gap_eV": 3.76, "highest_filled_state_shares": {"O": 0.93, "Si": 0.02, "Hf": 0.02, "Be": 0.02, "Ge": 0.0}, "lowest_empty_state_shares": {"O": 0.4, "Si": 0.0, "Hf": 0.6, "Be": 0.0, "Ge": 0.0}, "threshold_shift_V": 1.139, "largest_force_left_eV_per_angstrom": 0.092, "dopants": {"Be": {"effective_coordination_number": 3.22, "oxygen_bond_angstrom": 1.596, "share_of_its_oxygens_on_Si": 0.4, "share_of_its_oxygens_on_Hf": 0.53}, "Ge": {"effective_coordination_number": 3.89, "oxygen_bond_angstrom": 1.742, "share_of_its_oxygens_on_Si": 0.62, "share_of_its_oxygens_on_Hf": 0.5}}, "Si_O_Si_bridges": 42, "oxygens_on_one_Si": 12, "O_O_bonds": 0}, "structure_from_the_learned_potentials": {"cell_angstrom": [10.5, 10.5, 28.0], "elements": "O Si O O O Si Si Si Si O O Si O O O O Si O O O O O O Si O Si O O O O O Si O O O O Si O O Si O O Si O Si Si O O O Si Si Si Si O Si Si O Si O O O Si Si O O O O O O O O O O Hf O O O Hf Hf Hf O O O Hf O O O O Hf Hf Hf Hf O Hf Hf O O O O O Hf Hf O O O Hf Hf Hf O O O O O O O Hf O O O O O O O Hf O O Hf Hf Hf O O Hf O O O O Hf O O O O O O Hf O O Be O O O Be O O Ge O Be O O Be Ge Be Be", "tags": "100111011111110000011000110101110111101010111000010100011101000001110001222211122121211111112122112221212221222211121112211212122111221122112212111111111111111111", "positions_angstrom": [[4.3, 1.369, 12.428], [4.524, 10.298, 5.903], [1.972, 4.996, 6.449], [3.763, 0.014, 10.116], [2.578, 5.348, 10.919], [5.192, 4.31, 13.912], [3.104, 3.962, 7.019], [10.102, 5.823, 12.386], [6.526, 8.914, 12.314], [0.871, 8.788, 10.282], [1.043, 5.151, 12.957], [0.81, 9.635, 11.699], [3.053, 0.807, 14.886], [7.228, 4.512, 10.785], [4.598, 0.019, 7.541], [3.506, 0.895, 5.24], [0.924, 6.164, 6.914], [7.426, 4.479, 6.296], [9.435, 8.549, 8.613], [0.409, 0.472, 14.445], [9.813, 6.527, 13.908], [1.912, 10.171, 6.844], [0.801, 6.593, 8.483], [9.848, 1.529, 6.247], [0.259, 8.545, 12.74], [9.542, 0.276, 15.205], [3.828, 8.836, 5.679], [9.071, 4.571, 12.488], [4.62, 3.964, 6.352], [8.098, 0.716, 14.717], [2.273, 2.921, 12.005], [0.015, 7.591, 9.562], [3.237, 8.404, 8.197], [8.218, 2.169, 11.732], [6.484, 3.756, 13.078], [4.788, 6.2, 10.004], [3.843, 10.454, 11.776], [7.57, 10.186, 7.496], [6.909, 7.151, 16.51], [2.565, 8.672, 6.723], [10.197, 0.322, 11.667], [9.697, 3.078, 6.654], [7.749, 3.696, 12.059], [4.44, 3.53, 10.655], [5.938, 7.318, 9.873], [2.15, 1.126, 6.122], [9.974, 0.565, 7.56], [9.91, 5.659, 6.53], [6.497, 2.114, 6.883], [3.846, 4.86, 9.983], [7.138, 0.727, 6.312], [8.631, 0.644, 11.331], [8.919, 4.444, 7.002], [8.658, 4.427, 8.62], [4.135, 9.626, 8.826], [7.29, 4.967, 9.275], [5.445, 8.732, 9.28], [2.413, 4.474, 12.279], [6.092, 4.233, 8.498], [2.301, 10.08, 12.131], [2.488, 2.455, 7.018], [8.942, 10.105, 8.378], [6.124, 3.7, 6.955], [1.508, 7.546, 6.24], [8.492, 1.073, 5.468], [7.14, 6.569, 9.054], [8.55, 0.384, 9.739], [10.069, 6.591, 10.905], [3.309, 4.565, 8.484], [6.03, 0.002, 5.367], [0.724, 1.404, 5.39], [4.885, 3.099, 15.001], [3.49, 2.8, 20.942], [5.24, 3.917, 21.224], [10.494, 5.327, 20.742], [5.234, 5.288, 22.693], [0.013, 8.982, 17.504], [6.963, 0.432, 18.646], [7.024, 5.517, 18.619], [6.993, 1.334, 22.333], [6.991, 0.078, 20.751], [8.764, 4.189, 18.995], [1.739, 0.038, 22.705], [5.146, 8.244, 17.451], [6.988, 8.051, 20.934], [5.183, 9.511, 19.104], [1.8, 9.473, 19.097], [9.054, 3.685, 15.449], [1.78, 7.936, 17.246], [3.343, 0.309, 18.682], [0.085, 5.378, 18.544], [5.233, 3.051, 17.131], [3.479, 5.328, 20.742], [8.707, 2.89, 17.251], [8.744, 3.916, 21.227], [8.737, 5.291, 22.694], [5.005, 1.489, 18.411], [5.249, 4.188, 19.031], [8.746, 0.038, 22.703], [5.241, 0.039, 22.707], [5.238, 9.169, 21.234], [3.474, 5.428, 18.636], [3.488, 0.076, 20.75], [3.47, 9.605, 17.042], [10.493, 2.801, 20.944], [3.484, 6.579, 22.327], [1.741, 3.918, 21.23], [10.463, 0.23, 18.583], [10.492, 0.079, 20.746], [10.487, 8.053, 20.937], [5.244, 2.481, 22.753], [1.733, 7.731, 22.757], [4.827, 8.405, 15.399], [8.758, 6.677, 18.398], [5.354, 0.548, 15.202], [3.492, 1.332, 22.333], [5.432, 6.726, 18.784], [0.453, 6.162, 16.663], [4.952, 9.371, 12.287], [1.743, 2.481, 22.76], [5.239, 7.729, 22.755], [1.559, 8.098, 15.254], [1.391, 2.962, 14.914], [6.986, 6.582, 22.323], [3.314, 3.79, 17.344], [6.983, 5.327, 20.738], [0.296, 4.454, 15.278], [8.739, 9.169, 21.23], [10.493, 1.33, 22.334], [6.932, 4.192, 17.126], [1.761, 4.148, 19.174], [8.587, 8.345, 17.291], [6.995, 2.802, 20.94], [8.734, 7.731, 22.754], [9.729, 0.92, 16.731], [0.291, 3.654, 17.324], [1.737, 9.169, 21.23], [3.486, 8.052, 20.943], [6.997, 1.702, 16.91], [3.777, 4.696, 13.208], [1.737, 5.289, 22.704], [8.742, 2.482, 22.76], [8.738, 1.484, 18.9], [10.487, 6.583, 22.327], [6.645, 7.678, 11.287], [1.68, 6.643, 18.863], [6.816, 0.798, 15.528], [1.72, 1.506, 18.313], [6.924, 9.553, 17.175], [8.617, 9.458, 19.05], [3.71, 2.572, 11.575], [9.323, 9.019, 15.294], [7.565, 10.111, 12.006], [0.088, 8.087, 14.381], [3.554, 6.886, 17.198], [1.796, 3.11, 17.92], [6.994, 8.215, 13.718], [5.68, 5.673, 14.636], [1.639, 1.429, 14.679], [6.093, 7.325, 14.89], [4.376, 1.523, 14.403], [4.025, 10.198, 15.502]]}, "structure_after_r2SCAN": {"cell_angstrom": [10.5, 10.5, 28.0], "elements": "O Si O O O Si Si Si Si O O Si O O O O Si O O O O O O Si O Si O O O O O Si O O O O Si O O Si O O Si O Si Si O O O Si Si Si Si O Si Si O Si O O O Si Si O O O O O O O O O O Hf O O O Hf Hf Hf O O O Hf O O O O Hf Hf Hf Hf O Hf Hf O O O O O Hf Hf O O O Hf Hf Hf O O O O O O O Hf O O O O O O O Hf O O Hf Hf Hf O O Hf O O O O Hf O O O O O O Hf O O Be O O O Be O O Ge O Be O O Be Ge Be Be", "tags": "100111011111110000011000110101110111101010111000010100011101000001110001222211122121211111112122112221212221222211121112211212122111221122112212111111111111111111", "positions_angstrom": [[4.024, 1.453, 12.427], [4.524, 10.298, 5.903], [1.972, 4.996, 6.449], [3.712, 0.05, 10.083], [2.499, 5.464, 10.805], [5.101, 4.398, 13.73], [3.104, 3.962, 7.019], [9.972, 5.954, 12.285], [6.561, 9.003, 12.292], [0.911, 8.742, 10.244], [0.963, 5.509, 12.836], [0.796, 9.656, 11.601], [2.473, 1.275, 14.747], [7.258, 4.562, 10.78], [4.598, 0.019, 7.541], [3.506, 0.895, 5.24], [0.924, 6.164, 6.914], [7.426, 4.479, 6.296], [9.435, 8.549, 8.613], [-0.17, 0.85, 14.207], [9.534, 6.684, 13.772], [1.912, 10.171, 6.844], [0.801, 6.593, 8.483], [9.848, 1.529, 6.247], [0.01, 8.691, 12.617], [9.006, 0.522, 15.003], [3.828, 8.836, 5.679], [9.045, 4.609, 12.532], [4.62, 3.964, 6.352], [7.515, 0.863, 14.57], [2.126, 3.165, 12.122], [-0.002, 7.599, 9.517], [3.237, 8.404, 8.197], [8.252, 2.2, 11.711], [6.371, 3.7, 12.96], [4.802, 6.211, 10.037], [3.791, 10.494, 11.732], [7.57, 10.186, 7.496], [6.586, 7.232, 16.464], [2.565, 8.672, 6.723], [10.31, 0.439, 11.447], [9.697, 3.078, 6.654], [7.721, 3.705, 12.046], [4.311, 3.568, 10.691], [5.946, 7.338, 9.889], [2.15, 1.126, 6.122], [9.974, 0.565, 7.56], [9.91, 5.659, 6.53], [6.497, 2.114, 6.883], [3.806, 4.913, 9.972], [7.138, 0.727, 6.312], [8.698, 0.688, 11.28], [8.919, 4.444, 7.002], [8.658, 4.427, 8.62], [4.135, 9.626, 8.826], [7.29, 4.986, 9.258], [5.435, 8.748, 9.306], [2.311, 4.74, 12.243], [6.092, 4.233, 8.498], [2.296, 9.973, 12.125], [2.488, 2.455, 7.018], [8.942, 10.105, 8.378], [6.124, 3.7, 6.955], [1.508, 7.546, 6.24], [8.492, 1.073, 5.468], [7.132, 6.59, 9.05], [8.494, 0.394, 9.713], [9.905, 6.648, 10.803], [3.309, 4.565, 8.484], [6.03, 0.002, 5.367], [0.724, 1.404, 5.39], [4.574, 3.248, 14.793], [2.946, 3.085, 20.733], [4.696, 4.202, 21.014], [9.949, 5.612, 20.533], [4.689, 5.572, 22.483], [-0.498, 9.327, 17.359], [6.422, 0.628, 18.424], [6.505, 5.806, 18.394], [6.448, 1.619, 22.124], [6.446, 0.362, 20.542], [8.211, 4.45, 18.794], [1.195, 0.322, 22.496], [4.63, 8.454, 17.175], [6.443, 8.336, 20.725], [4.644, 9.772, 18.874], [1.319, 9.715, 18.896], [8.439, 3.929, 15.272], [1.228, 8.225, 17.145], [2.822, 0.562, 18.481], [-0.495, 5.662, 18.373], [4.693, 3.29, 16.94], [2.934, 5.612, 20.533], [8.128, 3.137, 17.057], [8.199, 4.2, 21.017], [8.192, 5.575, 22.484], [4.457, 1.752, 18.228], [4.695, 4.461, 18.83], [8.201, 0.323, 22.494], [4.696, 0.323, 22.497], [4.693, 9.453, 21.024], [2.933, 5.678, 18.432], [2.943, 0.361, 20.54], [2.971, 9.875, 16.794], [9.948, 3.085, 20.735], [2.939, 6.864, 22.118], [1.196, 4.203, 21.021], [9.914, 0.568, 18.382], [9.948, 0.363, 20.536], [9.942, 8.337, 20.728], [4.7, 2.765, 22.544], [1.188, 8.016, 22.548], [4.486, 8.234, 15.175], [8.249, 6.977, 18.424], [4.751, 0.674, 15.069], [2.947, 1.616, 22.124], [4.893, 6.989, 18.553], [-0.306, 6.595, 16.527], [5.031, 9.566, 12.203], [1.199, 2.765, 22.551], [4.694, 8.013, 22.546], [1.148, 8.383, 15.151], [0.762, 3.338, 14.691], [6.441, 6.866, 22.113], [2.776, 4.05, 17.115], [6.439, 5.611, 20.529], [-0.36, 4.773, 15.092], [8.194, 9.453, 21.02], [9.948, 1.614, 22.124], [6.38, 4.402, 16.968], [1.225, 4.399, 18.967], [8.15, 8.542, 17.162], [6.45, 3.086, 20.73], [8.189, 8.015, 22.545], [9.185, 1.199, 16.523], [-0.264, 3.984, 17.114], [1.192, 9.453, 21.021], [2.941, 8.336, 20.734], [6.44, 1.898, 16.723], [3.729, 5.004, 13.08], [1.193, 5.573, 22.495], [8.197, 2.766, 22.551], [8.193, 1.747, 18.711], [9.942, 6.867, 22.118], [6.65, 7.732, 11.296], [1.119, 6.881, 18.691], [6.233, 0.933, 15.38], [1.188, 1.779, 18.099], [6.444, 9.726, 16.952], [8.077, 9.731, 18.862], [3.476, 2.684, 11.588], [8.935, 9.266, 15.114], [7.732, 10.096, 12.028], [-0.3, 8.306, 14.256], [2.974, 7.168, 17.055], [1.249, 3.394, 17.699], [6.861, 8.31, 13.738], [5.797, 5.664, 14.445], [1.046, 1.84, 14.438], [5.885, 7.336, 14.777], [3.91, 1.719, 14.148], [3.316, 10.712, 15.444]]}, "run_times": ["melt and quench of 2 cells with the learned potential PET-MAD, 64 runs (162 atoms): 2,275 to 5,627 s each on 4 vCPUs (AMD EPYC, Intel Xeon).", "r²SCAN relaxation, 128 runs (162 atoms): 109 to 960 s each on 16 vCPUs (AMD EPYC, Intel Xeon).", "HSE06 single point, 4 runs (162 atoms): 334 to 816 s each on 16 vCPUs (AMD EPYC, Intel Xeon)."]}